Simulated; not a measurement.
{"formula": "MgGeN2", "space_group": "Pna2_1", "property": "core-level binding energy in X-ray photoemission", "of": {"line": "Mg 2p3/2"}, "method": {"name": "HSE06 without the valence electrons' spin–orbit coupling, with a core electron taken out of one atom in a supercell of 64 atoms, and the valence electrons relaxed (ΔSCF)", "program": "dft", "known_error": "In our tests without moments, this calculation in HSE06 missed 25 measured lines of B to Ti by 0.45 eV on average, mostly on the low side."}, "notes": ["The hole leaves the supercell charged. The DFT code adds 0.49 eV for its periodic images, with the electrons' permittivity of 4.5 to 4.7 that it gives in r²SCAN.", "Counted from the valence band's top, an energy tells as much of that top as of the atom's charge, and a spectrum that is counted from the Fermi level would lie higher.", "The energies are the calculation's own, with no measured line to set their scale. In the supercell, the DFT code's search for a lower state of the electrons was off. Satellites, vibrations and surfaces are left out.", "The remaining notes are on the crystal's structure and ground state.", "The gap in r²SCAN is typically 20 to 30% too narrow, by our tests."], "values": {"binding_energy_from_the_valence_band_top_eV": 47.33, "counted_from": "the valence band's top"}, "structure": {"cell": {"a": 5.497, "b": 6.606, "c": 5.171}, "sites": [["Mg", "4a", 0.0849, 0.1234, 0], ["Ge", "4a", 0.0736, 0.6258, 0.0078], ["N", "4a", 0.0598, 0.6066, 0.3673], ["N", "4a", 0.1006, 0.1439, 0.406]], "relaxed_in": "r²SCAN", "starting_structure": "a calculated one from the Materials Project"}, "ground_state": {"method": "r²SCAN", "program": "dft", "energy_above_hull_meV_per_atom": 0, "magnetic_order": "none"}, "notes_on_the_results": {"notes": ["The same calculation in plain r²SCAN gives 49.23 eV. Part of that difference is the core's own, and alike in all of the element's crystals.", "The remaining notes are on the crystal's structure and ground state.", "An estimate puts this formula's other structure higher. It rests on a stored DFT result in the DFT code's r²SCAN+rVV10, shifted by a fit to the scale of the DFT code's r²SCAN. Only the shift depends on a structure that a learned potential relaxed."]}, "run_times": {"this_property": ["HSE06 single point (16 atoms, 32 k-points): 22 s on 16 vCPUs (AMD EPYC).", "r²SCAN DFPT permittivity and Born charges with their ground state (16 atoms, 54 k-points, 54-point k-mesh for the density and further k-points of its own for the field's response): 29 s on 16 vCPUs (Intel Xeon).", "pydefect, image-charge correction: 1 s on 4 vCPUs (AMD EPYC).", "HSE06 ΔSCF core-level binding energy from a ground state and a spin-polarised core-hole run (64 atoms, 8 k-points): 34 min on 16 vCPUs (AMD EPYC).", "r²SCAN single point (16 atoms, 32 k-points): 6 s on 4 vCPUs (AMD EPYC).", "r²SCAN ΔSCF core-level binding energy from a ground state and a spin-polarised core-hole run (64 atoms, 8 k-points): 57 s on 16 vCPUs (AMD EPYC).", "Together these used 9.4 vCPU-hours."]}}